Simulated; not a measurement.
{"formula": "Ba2Pb(OH)6", "space_group": "R-3", "property": "orbital make-up of the electronic states", "method": {"name": "r²SCAN+rVV10, with Löwdin's projections of the states", "program": "our DFT code", "known_error": "In our tests on 61 crystals, our DFT code and VASP agreed within 0.05 eV on a centre and 1 point on a share nine times in ten, but another choice of orbitals often changes a share by 10 to 60% of itself, and typically moves a centre by 0.1 eV, or by 0.3 for an early metal's d and 0.7 for a metal's p."}, "notes": ["Our DFT code projects the states on free atoms' orbitals, made orthogonal by Löwdin's method, and our own script averages over energy, so counts and shares are approximate.", "A shell's centre is the mean energy of the middle 80% of its filled states, over all its element's atoms, and its marks are the means around their 10% and 90% points. Its count includes its share of the bonds, so a formally empty shell has one too.", "What a shell has below the lowest energy that is counted, as in the 2s bands of N, O and F, is left out, so its count can be short.", "Energies are from the valence-band top, and states are counted down to −12 eV, or −17 for Ba 5p and Pb 6s. A shell may have gaps between its marks, so its centre is a mean and needn't be a level. Weight in a distant band can pull a mark far out, and the centre too.", "The shares of the highest filled and the lowest empty state are means over any states that are degenerate with them. Those within 0.3 eV can differ, since a flatter band nearby can outweigh that state.", "The rest of the states lies in shells that aren't named, such as most elements' outer s, or in no orbital, as between the atoms. Most metals' empty p shells aren't projected on, so their neighbours' counts and shares take in part of that weight.", "The empty d shell of Ba is projected on for the shares, and not for the counts.", "The d shell of Ba is wide enough to take in part of the neighbours' states, so its weight in the filled states can be too high.", "These states are calculated without spin–orbit coupling, which would split Ba 5p and Pb 6p.", "The remaining notes are on the crystal's structure and ground state.", "The gap in r²SCAN+rVV10 is typically 20 to 30% too narrow, by our tests.", "With spin–orbit coupling a gap in r²SCAN+rVV10 is usually too narrow, so it needn't be nearer the real one than the gap without."], "values": {"filled_shells": {"Ba 5p": {"electrons_per_atom": 5.9, "centre_eV": -11.5, "lower_mark_eV": -11.7, "upper_mark_eV": -10.3}, "Pb 6s": {"electrons_per_atom": 1.9, "centre_eV": -5.89, "lower_mark_eV": -7.6, "upper_mark_eV": -0.2}, "Pb 6p": {"electrons_per_atom": 1.1, "centre_eV": -3.26, "lower_mark_eV": -6.7, "upper_mark_eV": -2.5}, "O 2p": {"electrons_per_atom": 5.2, "centre_eV": -3.08, "lower_mark_eV": -6.1, "upper_mark_eV": -1.5}, "H 1s": {"electrons_per_atom": 0.3, "centre_eV": -5.74, "lower_mark_eV": -7.0, "upper_mark_eV": -5.1}}, "shares_within_0.3_eV_of_the_valence_band_top_percent": {"O 2p": 72, "Pb 6s": 23, "Ba 5d": 2, "H 1s": 1, "the rest": 3}, "shares_within_0.3_eV_of_the_conduction_band_bottom_percent": {"Pb 6p": 44, "Ba 5d": 32, "O 2p": 13, "the rest": 10}, "shares_of_the_highest_filled_state_percent": {"O 2p": 73, "Pb 6s": 25, "the rest": 2}, "shares_of_the_lowest_empty_state_percent": {"Pb 6p": 41, "Ba 5d": 40, "O 2p": 11, "the rest": 7}}, "structure": {"cell": {"a": 6.809, "c": 13.508}, "sites": [["Ba", "6c", 0, 0, 0.2797], ["Pb", "3a", 0, 0, 0], ["O", "18f", 0.0211, 0.3963, 0.2424], ["H", "18f", 0.0432, 0.5166, 0.1965]], "relaxed_in": "r²SCAN+rVV10", "starting_structure": "a calculated one, made by putting other elements into a structure from the Materials Project or the Crystallography Open Database and relaxing it with the learned potential PET-OMat"}, "ground_state": {"method": "r²SCAN+rVV10", "program": "our DFT code", "energy_above_hull_meV_per_atom": 30, "magnetic_order": "none"}, "notes_on_the_results": {"notes": ["The highest energy at which Ba 5p holds most of the states is −11.32 eV, and the next band begins 3.45 eV above that."]}, "run_times": {"this_property": ["Our DFT code, r²SCAN+rVV10 single point with density of states, 2 runs (15 atoms, 5×5×5 k-mesh, 10×10×10 k-mesh for the density of states): 19 s each on 16 vCPUs (Intel Xeon).", "Of these, the runs added for the analysis of the shells (methods run: r²SCAN+rVV10) used 5.1 vCPU-minutes.", "Of these, the runs added for the analysis of the band edges (methods run: r²SCAN+rVV10) used 5.1 vCPU-minutes.", "A calculation may also rest on runs that weren't added for it."]}}